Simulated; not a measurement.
{"formula": "CrMnRuSb", "space_group": "F-43m", "property": "Mössbauer parameters", "of": {"nucleus": "121Sb"}, "method": {"name": "r²SCAN", "program": "dft", "known_error": "In our tests its isomer shifts missed 16 measured ones by 0.5 mm/s on average, and its quadrupole couplings missed 83 measured ones of various elements, three of them Sb's, by 10% in the median."}, "notes": ["The parameters are for atoms at rest. Velocities are for the γ ray of 37.13 keV.", "The hyperfine field rests on the calculated magnetic order, leaves out its orbital and dipolar parts, and isn't given as a value. At Sb in Pd₂MnSb it was 15% too large (Phys. Rev. C 13, OSTI 7362589).", "The isomer shift is against InSb, from the density at the nucleus by a straight line that is fitted to the measured shifts of 16 sites. In our tests that line put InSb itself at +0.47 mm/s, and not at zero. How well it ranks similar crystals hasn't been tested.", "The values leave out spin–orbit coupling.", "The remaining notes are on the crystal's structure and ground state.", "r²SCAN puts the magnetic metals Cr, Fe and Co too low in energy beside many of their compounds, so one that has been made can seem unstable, most of all where that element is among its competing phases.", "r²SCAN can give a metal moments that are too large, or that the real one lacks, and can choose the wrong order."], "structure": {"cell": {"a": 6.257}, "sites": [["Cr", "4a", 0, 0, 0], ["Mn", "4c", 0.25, 0.25, 0.25], ["Ru", "4b", 0.5, 0.5, 0.5], ["Sb", "4d", 0.75, 0.75, 0.75]], "relaxed_in": "r²SCAN", "starting_structure": "a calculated one from the Open Quantum Materials Database"}, "values": {"sites": {"Sb": {"isomer_shift_mm_per_s": 3.18, "quadrupole_coupling_mm_per_s": 0, "contact_hyperfine_field_T": null}}}, "ground_state": {"method": "r²SCAN", "program": "dft", "energy_above_hull_meV_per_atom": 84, "magnetic_order": "ferrimagnetic"}, "notes_on_the_results": {"notes": ["At Sb the calculation gives a contact hyperfine field of +99.0 T, counted as positive along the crystal's net spin moment.", "By Löwdin's projections, Sb's valence shell holds 1.47 s and 3.64 p electrons. These counts move charge from anions to cations, so they compare only between sites with like neighbours, and to about 0.03 electron. In a few test crystals an s electron was worth about −19 mm/s of shift, and a p electron +1."]}, "run_times": {"this_property": ["r²SCAN single point with electric field gradients (4 atoms, 25×25×25 k-mesh, spin-polarised): 30 s on 16 vCPUs (AMD EPYC).", "r²SCAN single point with electric field gradients (4 atoms, 19×19×19 k-mesh, spin-polarised): 2.2 min on 4 vCPUs (Intel Xeon).", "r²SCAN single point (4 atoms, 15×15×15 k-mesh, spin-polarised): 84 s on 4 vCPUs (Intel Xeon).", "Together these used 22 vCPU-minutes."]}}